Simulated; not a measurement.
{"formula": "LiPbBiF8", "space_group": "I-4", "property": "refractive index and optical absorption", "method": {"name": "r²SCAN by independent particles, moved to HSE06's gap, without excitons, local fields, phonons or spin–orbit coupling", "program": "dft", "known_error": "In our tests on 54 crystals with direct gaps over 1.2 eV, it missed the refractive index measured below the gap by 3% on average, while Abbe numbers were about a quarter too high, and absorption near the edge was often only half the measured."}, "notes": ["If p, d or f levels of Pb and Bi form a band edge, spin–orbit coupling mixes them, which can brighten a weak or forbidden transition, though not one that parity forbids, and can shrink the spread between polarisations.", "The onsets rest on HSE06's gap, which is too narrow in such halides, and leave out excitons, which lower a real edge and so take back part of that error. In our tests on five, that gap lay from 1.5 eV under the measured edge of absorption to 0.3 above it.", "Coordinates of k are in the reciprocal axes of the conventional cell.", "The remaining notes are on the crystal's structure and ground state.", "The gap of a halide in r²SCAN is typically 25 to 35% too narrow, by our tests."], "structure": {"cell": {"a": 5.313, "c": 10.589}, "sites": [["Li", "2a", 0, 0, 0], ["Pb", "2c", 0, 0.5, 0.25], ["Bi", "2b", 0, 0, 0.5], ["F", "8g", 0.1453, 0.2882, 0.0781], ["F", "8g", 0.1856, 0.8053, 0.6788]], "relaxed_in": "r²SCAN", "starting_structure": "a calculated one, made by putting other elements into a structure from the Materials Project or the Crystallography Open Database and relaxing it with the learned potential PET-OMat"}, "values": {"refractive_index_at_long_wavelengths": 1.69, "electronic_permittivity": 2.84, "refractive_index_at_589_nm": 1.72, "refractive_index_at_589_nm_by_polarisation": {"across c": 1.71, "along c": 1.75}, "birefringence_at_long_wavelengths": 0.034, "birefringence_at_589_nm": 0.045, "abbe_number": 25, "onset_of_direct_absorption_at_1_per_μm_eV": 4.07, "onset_above_band_gap_eV": 0.0, "onset_of_direct_absorption_at_10_per_μm_eV": 4.16, "direct_absorption_at_589_nm_per_μm": 0, "efficiency_of_an_ideal_solar_cell_0.5_μm_thick_by_direct_absorption_percent": 0.0}, "ground_state": {"method": "r²SCAN", "program": "dft", "energy_above_hull_meV_per_atom": 23, "magnetic_order": "none"}, "notes_on_the_results": {"notes": ["Every transition is moved up by 1.03 eV, which makes the least direct gap 4.07 eV, as in HSE06. That is also its band gap.", "The transition across r²SCAN's least direct gap, at the zone-boundary point k = (0, 0, 1), is weak: its Kane energy 2|p|²/m is 0.77 eV, as a mean over polarisations (0.00 across c and 2.3 along c). No transition at that point up to 3.0 eV higher has a mean Kane energy of 1 eV. But absorption is strong just above that gap, so the transition across the least direct gap doesn't describe the edge.", "Some polarisation reaches 1 per μm at 4.07 eV, and at 4.15 eV all of them do, a spread of 0.08 eV. By axis, it is first reached at 4.15 eV across c and 4.07 eV along c.", "Up to 11 eV, the mean ε₂, smoothed by 0.1 eV, has 5 peaks, of which the lowest in energy and the most prominent are 2.8 at 4.4 eV, 1.7 at 5.8 eV, 6.4 at 8.4 eV and 3.4 at 8.9 eV."]}, "run_times": {"this_property": ["HSE06 single point with band energies (11 atoms, 32 k-points, bands at 2 k-points): 17 s on 16 vCPUs (Intel Xeon).", "r²SCAN single point with independent-particle optics (11 atoms, 128 k-points, 77 bands, k·p interpolation between the k-points): 38 s on 4 vCPUs (Intel Xeon).", "r²SCAN single point with independent-particle optics (11 atoms, 128 k-points, 1 k-point for the optics, 18 empty bands): 22 s on 4 vCPUs (Intel Xeon).", "Together these used 8.5 vCPU-minutes."]}}